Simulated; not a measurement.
{"formula": "Y6AuTe5", "space_group": "C2/m", "property": "Bader charges", "method": {"name": "r²SCAN+rVV10, with Bader's analysis of the density", "program": "our DFT code", "known_error": "In our tests on over 100 crystals, our DFT code's and VASP's mean charges of an element differed by 0.01 e in the median, and by about 0.3 e at most, in perchlorates, where our DFT code's match a calculation with all the electrons."}, "notes": ["A Bader charge is not an oxidation state: in a salt it's usually smaller, and in an alloy it also counts how the atoms share the space.", "Our own script averages the atoms' charges, and gives any maximum of the density on a bond between two like atoms of a non-metal or metalloid to those atoms.", "Electrons between the atoms, as in an electride, count as an atom's unless the density has a maximum there.", "The values leave out spin–orbit coupling."], "values": {"mean_charges_e": {"Y": 1.71, "Au": -2.78, "Te": -1.5}, "mean_basin_volumes_Å3": {"Y": 16.9, "Au": 40.0, "Te": 41.0}}, "structure": {"cell": {"a": 7.53, "b": 12.989, "c": 7.504, "beta": 109.32}, "sites": [["Y", "4i", 0.2275, 0, 0.7601], ["Y", "8j", 0.2305, 0.1543, 0.2313], ["Au", "2a", 0, 0, 0], ["Te", "2d", 0, 0.5, 0.5], ["Te", "4g", 0, 0.3356, 0], ["Te", "4h", 0, 0.1776, 0.5]], "relaxed_in": "r²SCAN+rVV10", "starting_structure": "a calculated one from the Alexandria database"}, "ground_state": {"method": "r²SCAN+rVV10", "program": "our DFT code", "energy_above_hull_meV_per_atom": 0, "magnetic_order": "none"}, "run_times": {"this_property": ["Our DFT code, r²SCAN+rVV10 single point with Bader charges (12 atoms, 294 k-points): 21 s on 16 vCPUs (AMD EPYC)."]}}